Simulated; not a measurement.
{"formula": "Cs4Ac3BiS8", "space_group": "R-3m", "property": "effective masses", "method": {"name": "r²SCAN+rVV10 without spin–orbit coupling or phonons, as the bare bands' conductivity masses, averaged over each edge's carriers at 300 K", "program": "The DFT code and BoltzTraP2 26.3.1", "known_error": "Without spin–orbit coupling, masses in compounds of Tl, Pb, Bi, Po or At can be far off, and in our tests on two lead chalcogenides were about four times the measured ones or more."}, "notes": ["A carrier's mass is the harmonic mean over directions.", "The distance to the next band is the least at one k-point, among the states within 0.1 eV of the edge.", "Spin–orbit coupling on its heavy atoms can change the masses markedly.", "The calculated cell is nearly 4 copies of a smaller one. That folds the bands, so the next band can be the same one, brought from another wavevector.", "The remaining notes are on the crystal's structure and ground state.", "Without spin–orbit coupling, the gap in r²SCAN+rVV10 of a compound of Pb, Bi or Po can be far wider than the real one, as it is in PbTe and Bi₂Te₃.", "With spin–orbit coupling a gap in r²SCAN+rVV10 is usually too narrow, so it needn't be nearer the real one than the gap without."], "structure": {"cell": {"a": 8.758, "c": 24.181}, "sites": [["Cs", "3a", 0, 0, 0], ["Cs", "9e", 0.5, 0, 0], ["Bi", "3b", 0, 0, 0.5], ["Ac", "9d", 0.5, 0, 0.5], ["S", "6c", 0, 0, 0.2323], ["S", "18h", 0.1616, 0.8384, 0.5644]], "relaxed_in": "r²SCAN+rVV10", "starting_structure": "a calculated one from the Alexandria database"}, "values": {"electron_mass_mₑ": 0.61, "electron_density_of_states_mass_mₑ": 0.99, "effective_density_of_conduction_states_at_300_K_per_cm3": 2.5e+19, "distance_to_the_next_conduction_band_eV": 0.0, "hole_mass_mₑ": 1.6, "hole_masses_by_direction_mₑ": {"in the ab plane": 1.2, "along c": 5.0}, "hole_density_of_states_mass_mₑ": 4.9, "effective_density_of_valence_states_at_300_K_per_cm3": 2.7e+20, "distance_to_the_next_valence_band_eV": 0.14}, "ground_state": {"method": "r²SCAN+rVV10", "program": "dft", "energy_above_hull_meV_per_atom": 7, "magnetic_order": "none"}, "notes_on_the_results": {"notes": ["Two bands meet at the conduction bottom, to within 5 meV."]}, "run_times": {"this_property": ["r²SCAN+rVV10 single point with band energies, 6 runs (16 atoms, 25 k-points): from 19 s (bands at 17 k-points) to 2.6 min (bands at 320 k-points) on 16 vCPUs (Intel Xeon), summing to 7.3 min.", "BoltzTraP2, band interpolation and Boltzmann transport (16 atoms, 13 bands, 437 irreducible k-points): 10 s on 4 vCPUs (Intel Xeon).", "Together these used 1.9 vCPU-hours."]}}